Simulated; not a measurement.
{"formula": "NbS2", "space_group": "R3m", "property": "one free layer's structure and bands, and the energy to peel it off the crystal", "of": {"layer": "kind 1 of 3"}, "method": {"name": "r²SCAN+rVV10, with HSE06 for the gap that is marked so", "program": "dft", "known_error": "Layers with moments or a Hubbard U are all but untested against measurement, and in our tests of r²SCAN+rVV10 on others its exfoliation energies lay within the wide scatter of measurements for three crystals and 35% under the one measurement for a fourth, the gaps of 11 monolayers were on average a fifth narrower than tunnelling spectra give on a substrate (which itself narrows them), and the ionisation energies of three dichalcogenides were within 0.15 eV of the usual values on a substrate, so that with the narrow gaps their affinities came out 0.4 to 0.6 eV too large, while wide-gap BN's ionisation energy was 1.5 eV too small. Those tests were all without HSE06."}, "notes": ["The gap is called direct or indirect in the zone of the layer's magnetic cell.", "X lies along the layer's a, and Y along its b.", "The layer's values leave out spin–orbit coupling.", "The free layer keeps the order of spins that it has within the crystal, and no other was tried.", "The crystal has layers of more than one kind, which stay unlike when they are free, so the energies and the spacing are their means.", "The shortest contact between the crystal's layers is S–S.", "The layer was relaxed with about 14 Å of vacuum between its images, keeping its symmetry, and wasn't tested for distortions or unstable vibrations. Its cell is converged to about 0.3% by its stress, with any steps made between relaxations in fixed cells.", "The space group and the ground state are the bulk crystal's, as are the sizes of the errors in the later notes, though their warnings about the method hold for the layer too.", "The remaining notes are on the crystal's structure and ground state.", "r²SCAN+rVV10 can give a metal moments that are too large, or that the real one lacks, and can choose the wrong order."], "caution": "Some of these results are doubtful; see the notes after them.", "values": {"exfoliation_energy_meV_per_Å2": 23.9, "exfoliation_energy_meV_per_atom": 78, "exfoliation_energy_from_a_better_stacking_meV_per_Å2": 24.6, "layer_band_gap_eV": 0.27, "layer_gap_is_direct": false, "layer_least_direct_gap_eV": 0.38, "layer_valence_top_at": "Γ", "layer_conduction_bottom_at": "a point 0.8 of the way from Γ to X", "layer_band_gap_hse06_eV": 0.69, "layer_ionisation_energy_eV": 6.33, "layer_electron_affinity_eV": 6.05, "layer_magnetic_order": "antiferromagnetic", "layer_thickness_between_outermost_nuclei_Å": 3.12, "layer_strain_when_freed_percent": {"least": -0.7, "greatest": -0.5}, "layer_spacing_in_the_crystal_Å": 6.01, "shortest_contact_between_layers_Å": 3.46}, "structure": {"free_layer": {"layer_group_in_its_standard_setting": "p-6m2", "cell": {"a": 3.338, "b": 11.588, "gamma": 90.0}, "columns": ["element", "x", "y", "height_Å", "moment_within_its_sphere_μB"], "atoms": [["Nb", 0.0, 0.1667, 0.0, 0.12], ["Nb", 0.0, 0.6667, 0.0, -0.12], ["Nb", 0.5, 0.4167, 0.0, 0.45], ["Nb", 0.5, 0.9167, 0.0, -0.45], ["S", 0.0, 0.3325, -1.56, 0.0], ["S", 0.0, 0.8325, -1.56, 0.0], ["S", 0.5, 0.0825, -1.56, 0.0], ["S", 0.5, 0.5825, -1.56, 0.0], ["S", 0.0, 0.3325, 1.56, 0.0], ["S", 0.0, 0.8325, 1.56, 0.0], ["S", 0.5, 0.0825, 1.56, 0.0], ["S", 0.5, 0.5825, 1.56, 0.0]], "relaxed_in": "r²SCAN+rVV10"}, "bulk_crystal": {"cell": {"a": 3.362, "c": 54.095}, "sites": [["Nb", "3a", 0, 0, 0], ["Nb", "3a", 0, 0, 0.1097], ["Nb", "3a", 0, 0, 0.5539], ["S", "3a", 0, 0, 0.1922], ["S", "3a", 0, 0, 0.3616], ["S", "3a", 0, 0, 0.6383], ["S", "3a", 0, 0, 0.7478], ["S", "3a", 0, 0, 0.8051], ["S", "3a", 0, 0, 0.9156]], "relaxed_in": "r²SCAN+rVV10", "starting_structure": "a calculated one from the Alexandria database"}}, "ground_state": {"method": "r²SCAN+rVV10", "program": "dft", "energy_above_hull_meV_per_atom": 28, "magnetic_order": "antiferromagnetic"}, "notes_on_the_results": {"notes": ["Those differ slightly, which adds to the error of any difference between the runs, and can by itself fail a check.", "By an estimate from runs of rigid layers, the crystal would gain 0.7 meV/Å² by sliding its layers to another stacking.", "Where the edges lie is less sure than the gap, since other valleys may come close.", "In HSE06, by the DFT code, at the same positions and without spin–orbit coupling, the layer's gap is 0.69 eV. The crystal's gap in HSE06 is zero.", "The cell given is the layer's magnetic one, with 4 times the area of its chemical cell.", "r²SCAN can give a metal moments that the real one lacks, so the layer's may be false, and so may the gap that it has with them.", "The remaining notes are on the crystal's structure and ground state.", "The crystal's relaxation began in space group P1 with 9 atoms in the primitive cell, and ended within 0.03 Å of the higher symmetry of space group R3m.", "The crystal lies 28 meV per atom above another structure of this formula, one from the Materials Project in space group P6_3/mmc."]}, "run_times": {"this_property": ["r²SCAN+rVV10 single point, 23 runs (spin-polarised): from 20 s (12 atoms, 85 k-points, cell with vacuum) to 6.2 min (36 atoms, 340 k-points) on 16 vCPUs (AMD EPYC), summing to 85 min.", "r²SCAN+rVV10 single point, 3 runs (cell with vacuum): from 6 s (3 atoms, 256 k-points) to 22 s (12 atoms, 27 k-points, spin-polarised) on 4 vCPUs (AMD EPYC), summing to 36 s.", "r²SCAN+rVV10 relaxation in a fixed cell, 12 runs (12 atoms, 85 k-points, cell with vacuum): from 11 s (4 steps) to 26 s (spin-polarised, 4 steps) on 16 vCPUs (AMD EPYC), summing to 3.1 min.", "r²SCAN+rVV10 single point with band energies, 2 runs (12 atoms, 27 k-points, spin-polarised, cell with vacuum): 17 s (bands at 24 k-points) and 27 s (bands at 63 k-points) on 16 vCPUs (AMD EPYC).", "r²SCAN+rVV10 single point with band energies, 2 runs (3 atoms, 256 k-points, bands at 168 k-points, cell with vacuum): 10 to 12 s each on 4 vCPUs (AMD EPYC).", "HSE06 single point with band energies, 4 runs (spin-polarised): from 38 s (12 atoms, 10 k-points, bands at 6 k-points, cell with vacuum) to 4.2 min (36 atoms, 12 k-points, bands at 10 k-points) on 32 vCPUs (AMD EPYC), summing to 9.1 min.", "PBEsol+U single point, 5 runs (6 k-points, spin-polarised): from 8 s (12 atoms, cell with vacuum) to 64 s (36 atoms) on 4 vCPUs (AMD EPYC), summing to 3.3 min.", "HSE06 single point (12 atoms, 10 k-points, spin-polarised, cell with vacuum): 21 s on 32 vCPUs (AMD EPYC).", "PBEsol+U search for the lowest filling of the orbitals (36 atoms, 6 k-points, spin-polarised, light settings): 6.3 min on 4 vCPUs (AMD EPYC).", "PBEsol+U single point, 2 runs (36 atoms, 6 k-points, spin-polarised): 71 s to 1.8 min each on 4 vCPUs (AMD EPYC).", "PBEsol+U single point (36 atoms, 6 k-points, spin-polarised): 2.2 min on 16 vCPUs (AMD EPYC).", "Together these used 30 vCPU-hours."]}}